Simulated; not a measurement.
{"formula": "TeCl4", "space_group": "C2/c", "property": "orbital make-up of the electronic states", "method": {"name": "r²SCAN+rVV10, with Löwdin's projections of the states", "program": "our DFT code", "known_error": "In our tests on 61 crystals, our DFT code and VASP agreed within 0.05 eV on a centre and 1 point on a share nine times in ten, but another choice of orbitals often changes a share by 10 to 60% of itself, and typically moves a centre by 0.1 eV, or by 0.3 for an early metal's d and 0.7 for a metal's p."}, "notes": ["Our DFT code projects the states on free atoms' orbitals, made orthogonal by Löwdin's method, and our own script averages over energy, so counts and shares are approximate.", "A shell's centre is the mean energy of the middle 80% of its filled states, over all its element's atoms, and its marks are the means around their 10% and 90% points. Its count includes its share of the bonds, so a formally empty shell has one too.", "Energies are from the valence-band top, and states are counted down to −17 eV. A shell may have gaps between its marks, so its centre is a mean and needn't be a level. Weight in a distant band can pull a mark far out, and the centre too.", "The shares of the highest filled and the lowest empty state are means over any states that are degenerate with them. Those within 0.3 eV can differ, since a flatter band nearby can outweigh that state.", "The rest of the states lies in shells that aren't named, such as most elements' outer s, or in no orbital, as between the atoms.", "These states are calculated without spin–orbit coupling, which would split Te 5p.", "The remaining notes are on the crystal's structure and ground state.", "In a crystal of molecules, the gap in r²SCAN+rVV10 was typically 35 to 45% narrower than by G₀W₀ in our tests.", "With spin–orbit coupling a gap in r²SCAN+rVV10 is usually too narrow, so it needn't be nearer the real one than the gap without."], "caution": "The crystal's structure or ground state is in some doubt; see the notes after the results.", "structure": {"cell": {"a": 16.757, "b": 10.417, "c": 14.973, "beta": 116.8}, "sites": [["Te", "8f", 0.0011, 0.2309, 0.3925], ["Te", "8f", 0.1435, 0.4773, 0.821], ["Cl", "8f", 0.0002, 0.4899, 0.8804], ["Cl", "8f", -0.0002, 0.0065, 0.3769], ["Cl", "8f", 0.1131, 0.2412, 0.0583], ["Cl", "8f", 0.1183, 0.2388, 0.5549], ["Cl", "8f", 0.1346, 0.244, 0.3179], ["Cl", "8f", 0.133, 0.2517, 0.8124], ["Cl", "8f", 0.2468, 0.4917, 0.7557], ["Cl", "8f", 0.2484, 0.4828, 0.9906]], "relaxed_in": "r²SCAN+rVV10", "starting_structure": "a measured one from the Crystallography Open Database"}, "values": {"filled_shells": {"Te 5s": {"electrons_per_atom": 1.9, "centre_eV": -10.67, "lower_mark_eV": -16.0, "upper_mark_eV": -1.2}, "Te 5p": {"electrons_per_atom": 2.6, "centre_eV": null, "lower_mark_eV": null, "upper_mark_eV": -3.5}, "Cl 3p": {"electrons_per_atom": 5.3, "centre_eV": -1.97, "lower_mark_eV": -4.6, "upper_mark_eV": -0.8}}, "shares_within_0.3_eV_of_the_valence_band_top_percent": {"Cl 3p": 83, "Te 5s": 13, "Te 5p": 3, "the rest": 1}, "shares_within_0.3_eV_of_the_conduction_band_bottom_percent": {"Te 5p": 55, "Cl 3p": 36, "the rest": 9}, "shares_of_the_highest_filled_state_percent": {"Cl 3p": 83, "Te 5s": 14, "Te 5p": 2, "the rest": 1}, "shares_of_the_lowest_empty_state_percent": {"Te 5p": 57, "Cl 3p": 34, "the rest": 9}}, "ground_state": {"method": "r²SCAN+rVV10", "program": "our DFT code", "energy_above_hull_meV_per_atom": 0, "magnetic_order": "none"}, "notes_on_the_results": {"notes": ["Part of Te 5p lies far down, among the s bands, which pull its lower mark down to −14.6 eV, and can pull its centre too, which comes out at −5.56 eV, so neither is given as a value.", "The remaining notes are on the crystal's structure and ground state.", "The ground state's band edges weren't searched for again with spin–orbit coupling, so its gap with that may be too wide."]}, "run_times": {"this_property": ["Our DFT code, r²SCAN+rVV10 single point with density of states (40 atoms, 3×3×3 k-mesh, 7×7×7 k-mesh for the density of states): 5.3 min on 16 vCPUs (Intel Xeon)."]}}